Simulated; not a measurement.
{"formula": "Mg4MnB10", "space_group": "P6/mmm", "property": "orbital make-up of the electronic states", "method": {"name": "r²SCAN, with Löwdin's projections of the states", "program": "our DFT code", "known_error": "In our tests on 61 crystals, our DFT code and VASP agreed within 0.05 eV on a centre and 1 point on a share nine times in ten, but another choice of orbitals often changes a share by 10 to 60% of itself, and typically moves a centre by 0.1 eV, or by 0.3 for an early metal's d and 0.7 for a metal's p."}, "notes": ["Our DFT code projects the states on free atoms' orbitals, made orthogonal by Löwdin's method, and our own script averages over energy, so counts and shares are approximate.", "A shell's centre is the mean energy of the middle 80% of its filled states, over all its element's atoms, and its marks are the means around their 10% and 90% points. Its count includes its share of the bonds, so a formally empty shell has one too.", "Energies are from the Fermi level, and states are counted down to −12 eV, or −17 for B 2p. A shell may have gaps between its marks, so its centre is a mean and needn't be a level. Weight in a distant band can pull a mark far out, and the centre too.", "Densities of states are of both spins, and are converged to about 5%, except beside narrow peaks and in dips. Those at the Fermi level are averaged over about 0.1 eV, so beside a steep edge they take in its tail.", "The rest of the states lies in shells that aren't named, such as most elements' outer s, or in no orbital, as between the atoms. Most metals' empty p shells aren't projected on, so their neighbours' counts and shares take in part of that weight.", "The remaining notes are on the crystal's structure and ground state.", "r²SCAN can give a metal moments that are too large, or that the real one lacks, and can choose the wrong order."], "caution": "The crystal's structure or ground state is in some doubt; see the notes after the results.", "values": {"filled_shells": {"Mn 3d": {"electrons_per_atom": 5.5, "centre_eV": -3.11, "lower_mark_eV": -6.1, "upper_mark_eV": -1.0}, "B 2p": {"electrons_per_atom": 2.8, "centre_eV": -4.24, "lower_mark_eV": -9.2, "upper_mark_eV": -1.0}}, "states_at_the_fermi_level_per_eV_per_atom": 0.25, "mean_states_per_eV_per_atom_in_ranges_from_the_fermi_level": {"−1.5 to 0 eV": 0.25, "−0.3 to 0 eV": 0.23, "0 to 0.3 eV": 0.22, "0 to 1.5 eV": 0.18}, "shares_at_the_fermi_level_percent": {"B 2p": 75, "Mn 3d": 16, "the rest": 8}, "states_at_the_fermi_level_per_eV_per_atom_of_its_element": {"Mn 3d": 0.6, "B 2p": 0.28}}, "structure": {"cell": {"a": 3.05, "c": 17.184}, "sites": [["Mg", "2e", 0, 0, 0.1941], ["Mg", "2e", 0, 0, 0.3978], ["Mn", "1a", 0, 0, 0], ["B", "2d", "1/3", "2/3", 0.5], ["B", "4h", "1/3", "2/3", 0.0896], ["B", "4h", "1/3", "2/3", 0.2951]], "relaxed_in": "r²SCAN", "starting_structure": "a calculated one, made by putting other elements into a structure from the Materials Project or the Crystallography Open Database and relaxing it with the learned potential PET-OMat"}, "ground_state": {"method": "r²SCAN", "program": "our DFT code", "energy_above_hull_meV_per_atom": 26, "magnetic_order": "antiferromagnetic", "kind_of_order_is_decided_in_this_method": false}, "notes_on_the_results": {"notes": ["Within 1.5 eV of the Fermi level the density of states, per eV and atom and averaged over about 0.1 eV, is highest (0.28) at −0.80 eV. Within 1.5 eV of the Fermi level it is lowest (0.12) at +0.85 eV.", "The remaining notes are on the crystal's structure and ground state.", "The magnetic order is undecided, since the lowest states are too close to rank with confidence."]}, "run_times": {"this_property": ["Our DFT code, r²SCAN single point with density of states (30 atoms, 507 k-points, 1,875-point k-mesh for the density of states, spin-polarised): 53 s on 16 vCPUs (Intel Xeon)."]}}